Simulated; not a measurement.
{"formula": "La2Rh3Ga5", "space_group": "Ibam", "property": "relaxed structure and formation energy", "method": {"name": "r²SCAN", "program": "dft", "known_error": "On alloys and other crystals with few anions or none in our tests, it missed measured formation enthalpies by 0.05 eV per atom and volumes by 1.5% on average. Its competing phases and elements may have used any of our builds. Put on one zero, their energies agreed within 0.13 meV per atom in nine of ten, but about one magnetic run in fifty ended in another state."}, "notes": ["A learned potential took the relaxation's first steps, and DFT finished it. No distortion of lower symmetry was looked for, except any that an order of spins or orbitals brings, so the crystal may be unstable against one.", "The hull is built from a list of measured and predicted phases of these elements, in the same method. Most of those were relaxed by a learned potential and then loosely by DFT, which in a few left the potential's cell as it was.", "In our tests the cohesive energies of 22 transition metals missed by 0.4 eV per atom on average, and a compound carries its elements' errors in proportion.", "The states at the Fermi level are averaged over about 0.1 eV.", "A label such as Rh1 counts that element's sites, in the structure's order.", "The formation energy is relative to double hcp La, fcc Rh and α-Ga.", "Our list of phases has no other structure of this formula, so none was compared."], "values": {"formation_energy_eV_per_atom": -0.862, "energy_above_hull_meV_per_atom": 0, "cohesive_energy_eV_per_atom": 4.7, "band_gap_eV": 0.0, "states_at_fermi_level_per_eV_per_atom": 0.46, "unenhanced_sommerfeld_coefficient_mJ_per_K2_per_mol_of_atoms": 1.08, "density_g_per_cm3": 8.21, "volume_Å3_per_atom": 18.91, "magnetic_order": "none", "dimensions_of_bonding": 3, "is_polar": false, "nearest_neighbours_Å": {"Rh–Ga": 2.51, "La–Ga": 3.15}, "neighbours": {"La": "10 Ga at 3.15 to 3.51 Å and 4 Rh (2 at 3.19, 1 at 3.29 and 1 at 3.33 Å)", "Rh1": "6 Ga (4 at 2.51 and 2 at 2.67 Å) and 2 Rh at 2.90 Å", "Rh2": "5 Ga (1 at 2.53, 2 at 2.55 and 2 at 2.56 Å) and 4 La (2 at 3.19, 1 at 3.29 and 1 at 3.33 Å)", "Ga1": "4 Rh at 2.55 Å, 2 Ga at 2.90 Å and 4 La at 3.23 Å", "Ga2": "3 Rh (2 at 2.56 and 1 at 2.67 Å), 4 Ga (2 at 2.66 and 2 at 2.90 Å) and 4 La (2 at 3.28 and 2 at 3.36 Å)", "Ga3": "3 Rh (2 at 2.51 and 1 at 2.53 Å), 2 Ga at 2.66 Å and 4 La (1 at 3.15, 2 at 3.16 and 1 at 3.51 Å)"}, "lowest_mixture_of_other_formulas": [{"formula": "LaRh2Ga2", "space_group": "I4/mmm", "share_of_atoms": 0.5, "formation_energy_eV_per_atom": -0.9, "structure_is_from": "OQMD"}, {"formula": "LaRhGa3", "space_group": "Cmcm", "share_of_atoms": 0.5, "formation_energy_eV_per_atom": -0.82, "structure_is_from": "OQMD"}], "energy_above_that_mixture_meV_per_atom": -3}, "structure": {"cell": {"a": 10.197, "b": 12.787, "c": 5.802}, "sites": [["La", "8j", 0.2257, 0.3635, 0], ["Rh", "4a", 0, 0, 0.25], ["Rh", "8j", 0.0967, 0.6448, 0], ["Ga", "4b", 0.5, 0, 0.25], ["Ga", "8g", 0, 0.2089, 0.25], ["Ga", "8j", 0.1637, 0.0932, 0]], "relaxed_in": "r²SCAN", "before_relaxation": {"source": "a calculated one from the Alexandria database", "space_group": "Ibam", "cell": {"a": 10.24, "b": 12.895, "c": 5.828}, "sites": [["La", "8j", 0.2249, 0.3625, 0], ["Rh", "4a", 0, 0, 0.25], ["Rh", "8j", 0.0955, 0.646, 0], ["Ga", "4b", 0.5, 0, 0.25], ["Ga", "8g", 0, 0.2071, 0.25], ["Ga", "8j", 0.1668, 0.0918, 0]]}}, "notes_on_the_results": {"notes": ["The relaxed crystal is itself among the listed phases, one from Alexandria.", "No lower state came from starting with parallel or opposed spins."]}, "run_times": {"relaxation_and_ground_state": ["The learned potential PET-MAD, first guess at the structure, which DFT may not use (20 atoms): 13 s on 4 vCPUs (Intel Xeon).", "r²SCAN single point, 2 runs (20 atoms): 28 s (32 k-points, spin-polarised) and 46 s (96 k-points, light settings) on 4 vCPUs.", "r²SCAN single point, 10 runs: from 7 s (20 atoms, 128 k-points, light settings) to 36 s (20 atoms, 96 k-points, spin-polarised, light settings) on 16 vCPUs, summing to 3.4 min.", "r²SCAN relaxation (20 atoms, 135 k-points, 6 steps): 19 s on 16 vCPUs (AMD EPYC).", "r²SCAN single point with band energies (20 atoms, 135 k-points, bands at 122 k-points): 24 s on 16 vCPUs (AMD EPYC).", "Together these used 72 vCPU-minutes."]}}